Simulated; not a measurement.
{"formula": "Sr2InZrO6", "space_group": "P2_1/c", "property": "orbital make-up of the electronic states", "method": {"name": "r²SCAN, with Löwdin's projections of the states", "program": "our DFT code", "known_error": "In our tests on 61 crystals, our DFT code and VASP agreed within 0.05 eV on a centre and 1 point on a share nine times in ten, but another choice of orbitals often changes a share by 10 to 60% of itself, and typically moves a centre by 0.1 eV, or by 0.3 for an early metal's d and 0.7 for a metal's p."}, "notes": ["Our DFT code projects the states on free atoms' orbitals, made orthogonal by Löwdin's method, and our own script averages over energy, so counts and shares are approximate.", "A shell's centre is the mean energy of the middle 80% of its filled states, over all its element's atoms, and its marks are the means around their 10% and 90% points. Its count includes its share of the bonds, so a formally empty shell has one too.", "What a shell has below the lowest energy that is counted, as in the 2s bands of N, O and F, is left out, so its count can be short.", "Energies are from the Fermi level, and states are counted down to −12 eV, or −17 for In 5s. A shell may have gaps between its marks, so its centre is a mean and needn't be a level. Weight in a distant band can pull a mark far out, and the centre too.", "Densities of states are of both spins, and are converged to about 5%, except beside narrow peaks and in dips. Those at the Fermi level are averaged over about 0.1 eV, so beside a steep edge they take in its tail.", "The rest of the states lies in shells that aren't named, such as most elements' outer s, or in no orbital, as between the atoms. Most metals' empty p shells aren't projected on, so their neighbours' counts and shares take in part of that weight.", "The empty d shell of Sr is projected on for the shares, and not for the counts.", "The d shell of Sr is wide enough to take in part of the neighbours' states, so its weight at the Fermi level can be too high.", "These states are calculated without spin–orbit coupling, which would split In 5p.", "The remaining notes are on the crystal's structure and ground state.", "r²SCAN can give a metal moments that are too large, or that the real one lacks, and can choose the wrong order."], "caution": "The crystal's structure or ground state is in some doubt; see the notes after the results.", "structure": {"cell": {"a": 5.804, "b": 5.877, "c": 10.063, "beta": 125.1}, "sites": [["Sr", "4e", 0.2399, 0.0376, 0.7489], ["In", "2a", 0, 0, 0], ["Zr", "2d", 0.5, 0, 0.5], ["O", "4e", 0.1747, 0.2084, 0.4597], ["O", "4e", 0.25, 0.7168, 0.4573], ["O", "4e", 0.3324, 0.0229, 0.2536]], "relaxed_in": "r²SCAN", "starting_structure": "a calculated one from the Alexandria database"}, "values": {"filled_shells": {"In 5s": {"electrons_per_atom": 0.5, "centre_eV": -4.72, "lower_mark_eV": -7.2, "upper_mark_eV": -3.7}, "In 5p": {"electrons_per_atom": 0.7, "centre_eV": -2.84, "lower_mark_eV": -3.5, "upper_mark_eV": -1.3}, "Zr 4d": {"electrons_per_atom": 1.9, "centre_eV": -2.51, "lower_mark_eV": -3.8, "upper_mark_eV": -1.4}, "O 2p": {"electrons_per_atom": 5.0, "centre_eV": -1.47, "lower_mark_eV": -3.4, "upper_mark_eV": -0.3}}, "states_at_the_fermi_level_per_eV_per_atom": 0.66, "mean_states_per_eV_per_atom_in_ranges_from_the_fermi_level": {"−1.5 to 0 eV": 1.21, "−0.3 to 0 eV": 0.89, "0 to 0.3 eV": 0.33, "0 to 1.5 eV": 0.067}, "shares_at_the_fermi_level_percent": {"O 2p": 94, "Sr 4d": 1, "the rest": 3}, "states_at_the_fermi_level_per_eV_per_atom_of_its_element": {"Sr 4d": 0.049, "In 5s": 0.004, "In 5p": 0.011, "Zr 4d": 0.031, "O 2p": 1.04}}, "ground_state": {"method": "r²SCAN", "program": "our DFT code", "energy_above_hull_meV_per_atom": 106, "magnetic_order": "ferromagnetic", "kind_of_order_is_decided_in_this_method": false}, "notes_on_the_results": {"notes": ["Within 1.5 eV of the Fermi level the density of states, per eV and atom and averaged over about 0.1 eV, is highest (1.58) at −0.45 eV. It stays above half of that from −1.63 to −0.12 eV, which reaches beyond those 1.5 eV. Within 1.5 eV of the Fermi level it is lowest (0.000) at the upper end of that range.", "The remaining notes are on the crystal's structure and ground state.", "The crystal's carriers and moments are those of holes in its anions' p bands. A functional without exact exchange spreads such holes too far, and so can a hybrid on the same symmetric structure. A real crystal would probably trap them, on single anions or in bonds between two, and not be a magnetic metal."]}, "run_times": {"this_property": ["Our DFT code, r²SCAN single point with density of states, 2 runs (20 atoms, 180 k-points, 1,056-point k-mesh for the density of states, spin-polarised): 2.4 to 2.6 min each on 16 vCPUs (AMD EPYC).", "Of these, the runs added for the analysis of the shells (methods run: r²SCAN) used 42 vCPU-minutes.", "Of these, the runs added for the analysis of the Fermi level (methods run: r²SCAN) used 39 vCPU-minutes.", "A calculation may also rest on runs that weren't added for it."]}}